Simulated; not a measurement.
{"formula": "MnAu8Ga2", "space_group": "C2/m", "property": "orbital make-up of the electronic states", "method": {"name": "r²SCAN, with Löwdin's projections of the states", "program": "our DFT code", "known_error": "In our tests on 61 crystals, our DFT code and VASP agreed within 0.05 eV on a centre and 1 point on a share nine times in ten, but another choice of orbitals often changes a share by 10 to 60% of itself, and typically moves a centre by 0.1 eV, or by 0.3 for an early metal's d and 0.7 for a metal's p."}, "notes": ["Our DFT code projects the states on free atoms' orbitals, made orthogonal by Löwdin's method, and our own script averages over energy, so counts and shares are approximate.", "A shell's centre is the mean energy of the middle 80% of its filled states, over all its element's atoms, and its marks are the means around their 10% and 90% points. Its count includes its share of the bonds, so a formally empty shell has one too.", "Energies are from the Fermi level, and states are counted down to −12 eV, or −17 for Ga 4s and Ga 4p. A shell may have gaps between its marks, so its centre is a mean and needn't be a level. Weight in a distant band can pull a mark far out, and the centre too.", "Densities of states are of both spins, and are converged to about 5%, except beside narrow peaks and in dips. Those at the Fermi level are averaged over about 0.1 eV, so beside a steep edge they take in its tail.", "These states are calculated without spin–orbit coupling, which would split Au 5d.", "The remaining notes are on the crystal's structure and ground state.", "r²SCAN can give a metal moments that are too large, or that the real one lacks, and can choose the wrong order."], "caution": "Some of these results are doubtful; see the notes after them.", "structure": {"cell": {"a": 15.186, "b": 4.017, "c": 6.57, "beta": 109.58}, "sites": [["Mn", "2a", 0, 0, 0], ["Au", "4i", 0.0927, 0, 0.4615], ["Au", "4i", 0.1749, 0, 0.9334], ["Au", "4i", 0.3445, 0, 0.7665], ["Au", "4i", 0.4613, 0, 0.2468], ["Ga", "4i", 0.2919, 0, 0.3361]], "relaxed_in": "r²SCAN", "starting_structure": "a calculated one from the Alexandria database"}, "values": {"filled_shells": {"Mn 3d": {"electrons_per_atom": 5.4, "centre_eV": -3.72, "lower_mark_eV": -5.8, "upper_mark_eV": -2.2}, "Au 5d": {"electrons_per_atom": 9.7, "centre_eV": -4.94, "lower_mark_eV": -6.7, "upper_mark_eV": -3.1}, "Ga 4s": {"electrons_per_atom": 1.4, "centre_eV": -6.83, "lower_mark_eV": -10.0, "upper_mark_eV": -1.2}, "Ga 4p": {"electrons_per_atom": 2.5, "centre_eV": -4.43, "lower_mark_eV": -8.1, "upper_mark_eV": -0.7}}, "states_at_the_fermi_level_per_eV_per_atom": 0.26, "mean_states_per_eV_per_atom_in_ranges_from_the_fermi_level": {"−1.5 to 0 eV": 0.28, "−0.3 to 0 eV": 0.25, "0 to 0.3 eV": 0.29, "0 to 1.5 eV": 0.38}, "shares_at_the_fermi_level_percent": {"Ga 4p": 24, "Au 5d": 21, "Mn 3d": 7, "Ga 4s": 7, "the rest": 41}, "states_at_the_fermi_level_per_eV_per_atom_of_its_element": {"Mn 3d": 0.2, "Au 5d": 0.076, "Ga 4s": 0.097, "Ga 4p": 0.34}}, "ground_state": {"method": "r²SCAN", "program": "our DFT code", "energy_above_hull_meV_per_atom": 44, "magnetic_order": "antiferromagnetic", "kind_of_order_is_decided_in_this_method": false}, "notes_on_the_results": {"notes": ["Within 1.5 eV of the Fermi level the density of states, per eV and atom and averaged over about 0.1 eV, is highest (0.52) at +1.40 eV. Within 1.5 eV of the Fermi level it is lowest (0.24) at −0.55 eV.", "The rest of the states lies in shells that aren't named, such as most elements' outer s, or in no orbital, as between the atoms. At the Fermi level it is so large that the named shells are a poor description. Most metals' empty p shells aren't projected on, so their neighbours' counts and shares take in part of that weight.", "The remaining notes are on the crystal's structure and ground state.", "The magnetic order is undecided, since the lowest states are too close to rank with confidence."]}, "run_times": {"this_property": ["Our DFT code, r²SCAN single point with density of states (22 atoms, 9×9×9 k-mesh, 17×17×17 k-mesh for the density of states, spin-polarised): 16 min on 16 vCPUs (AMD EPYC)."]}}